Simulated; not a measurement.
{"formula": "Cs3LaY2S6", "space_group": "C2/m", "property": "lattice thermal conductivity", "of": {"temperature_K": 600}, "method": {"name": "the phonons' Boltzmann equation with three-phonon, four-phonon and isotope scattering, and wave-like tunnelling between branches, on forces from r²SCAN+rVV10", "program": "The DFT code, phono3py 4.13 and FourPhonon 1.3, with our own scripts for the force constants", "known_error": "In our test of r²SCAN near 300 K on 44 crystals that are bonded in three dimensions, it lay typically 13% above single crystals' measured values and 50% above polycrystals', and one in ten was off by a factor of 2."}, "notes": ["La and Y are ordered here on sites with like surroundings, over which a real sample may mix them at random. The conductivity is the ordered model's. Scattering by disorder is left out, so the disordered alloy's may be several times lower, above all where it mixes unlike masses.", "The conductivity is a mean over directions, for the perfect lattice as it is at 0 K, whether or not that survives to this temperature.", "The force constants were fitted to the forces in 118 randomly displaced supercells, with Born charges found by perturbation theory with r²SCAN.", "The strongest bonds set the cubic forces' share, which says little of a loosely held atom.", "The carriers' medians are weighted by the heat that each mode carries, and that of the free path needn't be the product of the other two. These medians follow whichever modes still carry the heat, so more scattering can raise them.", "Branches are counted from the lowest at each wavevector.", "The phonons' mesh has 810 wavevectors, and a listed mode's share of the heat is that of all its equivalent wavevectors together. The modes nearest Γ also stand for the longer waves that the mesh misses, so their shares, and those of the lowest frequencies, depend on the mesh.", "Tunnelling between branches is in the conductivity, and is left out of the shares of the heat and of the medians.", "An element's sites are numbered in the order in which the structure lists them.", "Wavevectors q are in the reciprocal axes of the conventional cell.", "The remaining notes are on the crystal's structure and ground state.", "The gap in r²SCAN+rVV10 is typically 20 to 30% too narrow, by our tests."], "values": {"conductivity_W_per_m_K": 1.3, "conductivity_by_axis_W_per_m_K": {"a": 1.5, "b": 1.4, "c": 1.1}, "principal_conductivities_W_per_m_K": [1.0, 1.4, 1.5], "isotopically_pure_conductivity_W_per_m_K": 1.3, "conductivity_in_100_nm_grains_W_per_m_K": 1.0, "conductivity_by_axis_within_one_100_nm_grain_W_per_m_K": {"a": 1.2, "b": 1.2, "c": 0.79}, "frequency_below_which_heat_is_carried_in_100_nm_grains_cm-1": {"50%": 46, "90%": 133}, "percent_of_heat_by_the_lowest_three_branches_in_100_nm_grains": 55, "lattice_thermal_diffusivity_mm2_per_s": 0.95, "isochoric_heat_capacity_MJ_per_m3_K": 1.37, "heat_carriers": {"median_free_path_nm": 13, "median_speed_km_per_s": 2.2, "median_lifetime_ps": 6.0, "percent_of_heat_capacity_that_carries_half_the_heat": 1.0}, "frequency_below_which_heat_is_carried_cm-1": {"50%": 39, "90%": 125}, "percent_of_heat_by_frequency_cm-1": {"0 to 20": 13, "20 to 40": 38, "40 to 60": 16, "60 to 80": 8, "80 to 100": 6, "100 to 120": 6, "120 to 140": 6, "140 to 160": 3, "over 160": 4}, "percent_of_heat_by_branch": {"1": 26, "2": 18, "3": 20, "4": 2, "5": 2, "6": 2, "7 to 36": 30}, "modes_that_carry_the_most_heat": [{"branch": 3, "at": "q = (0, 0, 1/9)", "equivalent_wavevectors": 2, "frequency_cm-1": 20, "speed_km_per_s": 4.4, "lifetime_ps": 47, "percent_of_heat": 3.6}, {"branch": 3, "at": "q = (1/9, 0, 0)", "equivalent_wavevectors": 2, "frequency_cm-1": 22, "speed_km_per_s": 4.0, "lifetime_ps": 43, "percent_of_heat": 3.2}, {"branch": 3, "at": "q = (0, 1/5, 0)", "equivalent_wavevectors": 2, "frequency_cm-1": 23, "speed_km_per_s": 4.1, "lifetime_ps": 26, "percent_of_heat": 2.2}, {"branch": 2, "at": "q = (1/9, 0, −1/9)", "equivalent_wavevectors": 2, "frequency_cm-1": 14, "speed_km_per_s": 2.3, "lifetime_ps": 72, "percent_of_heat": 1.8}, {"branch": 1, "at": "q = (1/9, 0, −1/9)", "equivalent_wavevectors": 2, "frequency_cm-1": 12, "speed_km_per_s": 2.2, "lifetime_ps": 80, "percent_of_heat": 1.7}, {"branch": 3, "at": "q = (0, 1/5, 1/9)", "equivalent_wavevectors": 4, "frequency_cm-1": 30, "speed_km_per_s": 4.2, "lifetime_ps": 10, "percent_of_heat": 1.4}, {"branch": 1, "at": "q = (0, 1/5, 0)", "equivalent_wavevectors": 2, "frequency_cm-1": 11, "speed_km_per_s": 2.0, "lifetime_ps": 72, "percent_of_heat": 1.4}, {"branch": 2, "at": "q = (0, 1/5, 1/9)", "equivalent_wavevectors": 4, "frequency_cm-1": 18, "speed_km_per_s": 2.7, "lifetime_ps": 24, "percent_of_heat": 1.4}], "heat_capacity_weighted_anharmonic_linewidth_percent_of_frequency": 3.8, "cubic_forces_at_classical_thermal_displacements_percent_of_harmonic": 27, "four_phonon_percent_of_heat_carrying_phonons_scattering": 15, "tunnelling_percent_of_conductivity": 12}, "structure": {"cell": {"a": 7.179, "b": 12.434, "c": 8.376, "beta": 106.6}, "sites": [["Cs", "2a", 0, 0, 0], ["Cs", "4g", 0, 0.3354, 0], ["La", "2d", 0, 0.5, 0.5], ["Y", "4h", 0, 0.1668, 0.5], ["S", "4i", 0.2156, 0, 0.6843], ["S", "8j", 0.2348, 0.327, 0.6854]], "relaxed_in": "r²SCAN+rVV10", "starting_structure": "a calculated one from the Alexandria database"}, "ground_state": {"method": "r²SCAN+rVV10", "program": "dft", "energy_above_hull_meV_per_atom": 8, "magnetic_order": "none"}, "notes_on_the_results": {"notes": ["The direction of the lowest principal value lies along the normal to a and b.", "The conductivity would be 19% higher without four-phonon scattering, and unchanged in the relaxation-time approximation.", "Our own correction for the longest sound waves, which phono3py's mesh samples poorly, gives 10% of the conductivity.", "The grains' walls are taken to scatter every phonon. The conductivity in grains includes 0.16 W/(m K) of tunnelling, which was calculated again with the walls' scattering added to the modes' widths. The values by axis within one grain include tunnelling.", "Tunnelling isn't calculated again for the mean values without four-phonon scattering and with one isotope of each element, but is held at 0.16 W/(m K).", "By the fitted force constants, the lowest optical mode at Γ is 60 cm⁻¹, moving the atoms mostly along b, with 78% of its kinetic energy on Cs (78% on Cs1) and 10% on La; and the lowest mode of the waves that double the cell, at q = (0, 0, 1/2), is 43 cm⁻¹, moving the atoms mostly along b, with 38% of its kinetic energy on Y, 32% on La and 30% on S (20% on S2). A mode can be low because its atoms are heavy, so these shares needn't show which atom is held most loosely.", "A separate calculation of its harmonic spectrum, by frozen waves, found no imaginary mode at its own wavevectors."]}, "run_times": {"this_property": ["Drawing of randomly displaced supercells: 1 s on 4 vCPUs (Intel Xeon).", "r²SCAN+rVV10 single point, 122 runs: from 7 s (36 atoms, 6 k-points) to 61 s (36 atoms, 24 k-points) on 16 vCPUs (Intel Xeon), summing to 35 min.", "r²SCAN DFPT permittivity and Born charges with their ground state (12 atoms, 48 k-points, further k-points of its own for the field's response): 14 s on 16 vCPUs (Intel Xeon).", "phono3py and FourPhonon, phonon Boltzmann transport with three-phonon scattering and randomly sampled four-phonon processes, after a fit of force constants to given forces (12 atoms, 810 three-phonon q-points): 6.9 min on 16 vCPUs (AMD EPYC).", "Together these used 11 vCPU-hours."]}}